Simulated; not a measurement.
{"formula": "RaSrS2", "space_group": "R-3m", "property": "spin–orbit splittings at the band edges", "method": {"name": "r²SCAN with spin–orbit coupling", "program": "dft", "known_error": "In our tests on 11 semiconductors with no atom heavier than tellurium, r²SCAN's split-off energies were typically 5% under the measured ones (in Carrier and Wei, arXiv:cond-mat/0403409), while its gaps are usually too narrow, and its spin splittings have had only one test against measurement (Sakano et al., arXiv:1205.3005)."}, "notes": ["The bands, and so the gap, were made self-consistent with spin–orbit coupling, with no atom moved.", "The crystal has an inversion, which with time reversal keeps every level twofold, so no band's spins are split.", "Coordinates of k are in the reciprocal axes of the conventional cell.", "The remaining notes are on the crystal's structure and ground state.", "Nearly all the compounds of Ra from which the hull is built are copies of like elements' compounds, so a missing competing phase is likelier than usual.", "The gap in r²SCAN+rVV10 is typically 20 to 30% too narrow, by our tests."], "structure": {"cell": {"a": 4.442, "c": 21.962}, "sites": [["Ra", "3a", 0, 0, 0], ["Sr", "3b", 0, 0, 0.5], ["S", "6c", 0, 0, 0.2428]], "relaxed_in": "r²SCAN+rVV10", "starting_structure": "a guess, made by putting other elements into another crystal's structure, with its cell estimated from like compounds, by learned potentials and a fit to DFT's volumes"}, "values": {"r²SCAN_gap_without_the_coupling_eV": 2.72, "r²SCAN_gap_with_the_coupling_eV": 2.67, "valence_top_at": "Γ", "conduction_bottom_at": "zone-boundary point k = (0, 0.5, 1)", "valence_split_off_energy_eV": 0.18, "valence_spin_splitting_meV": 0, "valence_spin_splitting_coefficient_α_eV_Å": 0, "conduction_spin_splitting_meV": 0, "conduction_spin_splitting_coefficient_α_eV_Å": 0}, "ground_state": {"method": "r²SCAN+rVV10", "program": "dft", "energy_above_hull_meV_per_atom": 28, "magnetic_order": "none"}, "notes_on_the_results": {"notes": ["Without the coupling, the valence edge at Γ has three levels within 42 meV. With it, the second pair of levels there lies 42 meV lower than the first, and the third 206 meV lower. That fits one threefold level which the crystal field has split, with a split-off energy of 183 meV, though the levels' orbitals weren't examined.", "Without the coupling, the conduction edge isn't a threefold level that lies clear of the other bands, so it gets no split-off energy."]}, "run_times": {"this_property": ["r²SCAN single point, 2 runs (4 atoms): 3 s (108 k-points) and 7 s (338 k-points) on 4 vCPUs (Intel Xeon).", "r²SCAN single point with band energies, 2 runs (4 atoms, 108 k-points): 4 s (bands at 8 k-points) and 8 s (bands at 69 k-points) on 4 vCPUs (Intel Xeon).", "r²SCAN+SOC single point with band energies (4 atoms, 108 k-points, with a search for the band edges over many further k-points): 22 s on 16 vCPUs (Intel Xeon).", "Together these used 7.3 vCPU-minutes."]}}